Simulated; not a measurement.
{"formula": "K2Pb2TeS2", "space_group": "C2/m", "property": "relaxed structure and formation energy", "method": {"name": "r²SCAN+rVV10", "program": "dft"}, "notes": ["A learned potential took the relaxation's first steps, and DFT finished it. No distortion of lower symmetry was looked for, except any that an order of spins or orbitals brings, so the crystal may be unstable against one.", "The values with spin–orbit coupling rest on a further run, with no atom moved. All the others leave it out. In our tests on four compounds of Pb, formation energies lay 0.12 eV per atom below measured enthalpies on average without the coupling, and 0.03 below with it.", "The hull is built from a list of measured and predicted phases of these elements, in the same method. Most of those were relaxed by a learned potential and then loosely by DFT, which in a few left the potential's cell as it was.", "Without spin–orbit coupling, which lowers free atoms of Tl, Pb, Bi and Po, the cohesive energy is too high.", "The formation energy is relative to bcc K, fcc Pb, trigonal Te and orthorhombic S₈.", "Our list of phases has no other structure of this formula, so none was compared.", "Its two gaps alone don't show whether spin–orbit coupling has inverted the bands.", "Without spin–orbit coupling, the gap in r²SCAN+rVV10 of a compound of Pb, Bi or Po can be far wider than the real one, as it is in PbTe and Bi₂Te₃.", "With spin–orbit coupling a gap in r²SCAN+rVV10 is usually too narrow, unless the bands are inverted, so it needn't be nearer the real one than the gap without."], "structure": {"cell": {"a": 14.342, "b": 4.415, "c": 8.384, "beta": 112.26}, "sites": [["K", "4i", 0.4722, 0, 0.2861], ["Pb", "4i", 0.2176, 0, 0.2878], ["Te", "2a", 0, 0, 0], ["S", "4i", 0.1462, 0, 0.5363]], "relaxed_in": "r²SCAN+rVV10", "before_relaxation": {"source": "a calculated one from the Alexandria database", "space_group": "C2/m", "cell": {"a": 14.77, "b": 4.513, "c": 8.67, "beta": 114.09}, "sites": [["K", "4i", 0.4723, 0, 0.2782], ["Pb", "4i", 0.2158, 0, 0.2971], ["Te", "2a", 0, 0, 0], ["S", "4i", 0.148, 0, 0.5411]]}}, "values": {"formation_energy_eV_per_atom": -0.795, "energy_above_hull_meV_per_atom": 134, "cohesive_energy_eV_per_atom": 3.18, "band_gap_eV": 0.99, "gap_is_direct": true, "least_direct_gap_eV": 0.99, "density_g_per_cm3": 4.63, "volume_Å3_per_atom": 35.09, "magnetic_order": "none", "formation_energy_with_spin_orbit_eV_per_atom": -0.748, "band_gap_with_spin_orbit_eV": 0.65, "least_direct_gap_with_spin_orbit_eV": 0.65, "dimensions_of_bonding": 3, "is_polar": false, "nearest_neighbours_Å": {"Pb–S": 2.65, "Pb–Te": 3.14, "K–K": 3.37}, "neighbours": {"K": "1 K at 3.37 Å, 2 Te at 3.39 Å, 4 S (2 at 3.40 and 2 at 3.45 Å) and 1 Pb at 3.66 Å [distorted KTe₂S₄ trigonal prism]", "Pb": "3 S (1 at 2.65 and 2 at 2.95 Å), 1 Te at 3.14 Å and 1 K at 3.66 Å [PbS₃Te, with angles of 89, 92, 97 and 131°]", "Te": "2 Pb at 3.14 Å and 4 K at 3.39 Å", "S": "3 Pb (1 at 2.65 and 2 at 2.95 Å) and 4 K (2 at 3.40 and 2 at 3.45 Å)"}, "shortest_distances_of_other_pairs_Å": {"Pb–Pb": 3.99}, "lowest_mixture_of_other_formulas": [{"formula": "K2Pb2S3", "space_group": "Fdd2", "share_of_atoms": 0.667, "formation_energy_eV_per_atom": -0.993, "structure_is_from": "our own calculations"}, {"formula": "K6PbTe4", "space_group": "P6_3mc", "share_of_atoms": 0.175, "formation_energy_eV_per_atom": -1.085, "structure_is_by_analogy": true}, {"formula": "PbTe", "space_group": "Fm-3m", "share_of_atoms": 0.159, "formation_energy_eV_per_atom": -0.489, "structure_is_from": "the Materials Project"}], "energy_above_that_mixture_meV_per_atom": 134}, "notes_on_the_results": {"notes": ["Through its 1 Te and 3 S, Pb shares edges with 2 Pb, and corners with 3 Pb (Pb–S/Te–Pb 97 to 180°). That count leaves out K.", "No moments survive from a start with parallel spins.", "The band gap is direct, at the zone-boundary point k = (0, 0, 0.5). Here k is in the reciprocal axes of the conventional cell."], "on_the_method": {"known_error": "On compounds with a large volume per atom in our tests, it missed measured formation enthalpies by 0.06 eV per atom and volumes by 1.7% on average. Its competing phases and elements may have used any of our builds. Put on one zero, their energies agreed within 0.13 meV per atom in nine of ten, but about one magnetic run in fifty ended in another state."}}, "run_times": {"relaxation_and_ground_state": ["The learned potential PET-MAD, first guess at the structure, which DFT may not use (7 atoms): 10 s on 4 vCPUs (Intel Xeon).", "r²SCAN+rVV10 single point, 2 runs (7 atoms): 7 s (30 k-points) and 23 s (36 k-points, spin-polarised) on 4 vCPUs (Intel Xeon).", "r²SCAN+rVV10 relaxation (7 atoms, 36 k-points, 8 steps): 21 s on 4 vCPUs (Intel Xeon).", "r²SCAN+rVV10 relaxation (7 atoms, 200 k-points, 6 steps): 16 s on 16 vCPUs (Intel Xeon).", "r²SCAN+rVV10 single point with band energies (7 atoms, 45 k-points, bands at 99 k-points): 7 s on 16 vCPUs (Intel Xeon).", "r²SCAN+rVV10 single point with band energies (7 atoms, 45 k-points, bands at 26 k-points): 12 s on 4 vCPUs (Intel Xeon).", "r²SCAN+rVV10+SOC single point with band energies, 2 runs (7 atoms, 30 k-points): 5 s (bands at 9 k-points) and 6 s (with a search for the band edges over many further k-points) on 16 vCPUs (Intel Xeon).", "Together these used 14 vCPU-minutes."]}}